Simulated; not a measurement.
{"formula": "Ta6Cr5Fe", "space_group": "Immm", "property": "electric field gradients and quadrupole couplings", "method": {"name": "r²SCAN", "program": "dft", "known_error": "In our tests on 74 crystals, none a known magnet or with a U, 83 quadrupole couplings lay typically 10% from the measured ones, but small ones can be far off, and in four salts with nearly degenerate d orbitals Fe's Mössbauer splittings were mostly 1.6 to 3 times too large."}, "notes": ["Spin–orbit coupling is left out, which can move the gradients at and beside Ta. In our tests it moved some heavy elements' by next to nothing, and Bi's in Bi₂Se₃ by over half.", "The gradients are those of the magnetic state, whose order, uneven filling of the orbitals or slight distortion can give a site a gradient or an asymmetry that the structure's symmetry forbids. An NQR line leaves out the hyperfine field of that order, which would split it.", "The remaining notes are on the crystal's structure and ground state.", "r²SCAN puts the magnetic metals Cr, Fe and Co too low in energy beside many of their compounds, so one that has been made can seem unstable, most of all where that element is among its competing phases.", "r²SCAN can give a metal moments that are too large, or that the real one lacks, and can choose the wrong order."], "caution": "Some of these results are doubtful; see the notes after them.", "values": {"sites": null}, "structure": {"cell": {"a": 4.373, "b": 6.173, "c": 13.038}, "sites": [["Ta", "4g", 0, 0.2512, 0], ["Ta", "8l", 0, 0.2496, 0.3336], ["Cr", "2b", 0, 0.5, 0.5], ["Cr", "4i", 0, 0, 0.1657], ["Cr", "4j", 0.5, 0, 0.3328], ["Fe", "2c", 0.5, 0.5, 0]], "relaxed_in": "r²SCAN", "starting_structure": "a guess, made by putting other elements into a known structure and scaling its cell"}, "ground_state": {"method": "r²SCAN", "program": "dft", "energy_above_hull_meV_per_atom": 72, "magnetic_order": "ferrimagnetic"}, "notes_on_the_results": {"notes": ["The gradients are for atoms at rest. Vzz is the tensor's principal value of largest size, in 10²¹ V/m², and η its asymmetry. C_Q is the size of eQVzz/h, for ⁵³Cr, which has spin 3/2 and Q = −150 mb (Stone, IAEA, INDC(NDS)-0833, 2021). A site's number counts its element's sites in the structure's order. None is given as a value, since a gradient at Cr didn't settle.", "At Cr1, Vzz = +1.91 along b and η = 0.22, so ⁵³Cr has C_Q = 6.94 MHz and its NQR line at 3.50 MHz.", "The gradient at Cr2 didn't settle, since its Vzz of about +0.10 changes by 0.04 on a coarser mesh of k-points.", "At Cr3, Vzz = −1.11 along b and η = 0.01, so ⁵³Cr has C_Q = 4.04 MHz and its NQR line at 2.02 MHz.", "By Löwdin's projections, Cr1's d orbitals hold 5.29 electrons, and dxy + dx²−y² − (dxz + dyz)/2 − dz² is −0.03, with z along the axis of Vzz; Cr3's d orbitals hold 5.30 electrons, and dxy + dx²−y² − (dxz + dyz)/2 − dz² is 0.00, with z along the axis of Vzz. These counts move charge from anions to cations, so they compare only between sites with like neighbours, and to about 0.03 electron. A positive imbalance makes Vzz more positive, but uneven p orbitals, which aren't counted, often outweigh it.", "Vzz at other sites: Ta1 −0.73, Ta2 +0.37, Fe +0.13. Vzz at Ta1 is unsure, since it changes much with the k-points.", "At another element's site that isn't called unsure, a coarser mesh of k-points may change the gradient by up to a quarter, or by 0.04 × 10²¹ V/m² where it is small."]}, "run_times": {"this_property": ["r²SCAN single point with electric field gradients, 2 runs (12 atoms, spin-polarised): 78 s (480 k-points) and 1.9 min (1,125 k-points) on 16 vCPUs (AMD EPYC).", "r²SCAN single point (12 atoms, 480 k-points, spin-polarised): 77 s on 16 vCPUs (AMD EPYC).", "Together these used 71 vCPU-minutes."]}}